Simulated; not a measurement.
{"material": "amorphous SiO₂/largely crystalline HfO₂ with an oxide layer of 75% Mo and 25% Sc", "family": "dipole layers between amorphous silica and largely crystalline hafnia", "design": {"dopant": "Sc", "codopant": "Mo", "share": 75}, "added_cations_1e14_per_cm2": {"Mo": 5.44, "Sc": 1.81}, "method": "Learned potentials made this structure. NEP89 quenched the two films, and PET-MAD relaxed them, and then, with every mass set to 25 u, melted the middle of the stack at 5000 K, held it at 3200 K for 4.5 ps, cooled it to 1400 K in 9 ps and then to 100 K, and relaxed it. r²SCAN at 500 eV (PAW, Γ point, dipole correction) then relaxed it for up to 12 steps, towards 0.12 eV/Å. Atoms tagged 0 stayed where the potentials put them, and those tagged 2 moved as one body. The undoped stacks' and crystalline oxides' values were calculated beforehand in the DFT code, with the same PAW files. A threshold shift is the vacuum step of a blank, which is the same stack with a layer of HfO₂, less this stack's.", "check_against_measurements": "This method missed its check: for six elements, differences between mean shifts were 0.32 V off, where 0.25 was allowed and predicting no change gives 0.44. That supports a large change's direction, and not its size. The other quantities are unchecked. No measured shift was compared for Mo. Measured with Sc alone, in other stacks: −0.05 V for a whole film of its oxide, with fixed charge taken out (Adachi et al., ECS Transactions 11(4), 157, 2007).", "limits": "There is no silicon channel, gate metal or fixed charge, and the layer was put at the interface by hand. The potentials have no explicit long-range electrostatics. PET-MAD's energies favour large dipoles more than r²SCAN's do, so it probably exaggerates differences between layers. The slab's free faces can set its gap. The melt's height is fixed by an assumed volume for each oxide, which the added thickness mostly repeats.", "note": "This is one small glass. Its step scatters from glass to glass by 0.6 to 1.2 V, depending on the layer, so only the mean of many is a prediction. A state's shares are as the DFT code divides it among the atoms, and another division would give other shares.", "zero_of_the_shifts": "The blank only adds HfO₂ to HfO₂, which should shift nothing, yet its vacuum step lies 0.26 ± 0.05 V from that of the stack with no layer, for an unknown cause. So the zero of these shifts is unsure by about that much, and those from the blank were mostly more negative than the measured ones. This layer's mean shift is negative from the blank and positive from the stack with no layer, so the calculation doesn't show which way it moves a threshold.", "threshold_shift_of_all_cells_V": {"mean": -0.142, "standard_error": 0.07, "cells": 127, "mean_from_the_stack_with_no_layer": 0.121}, "r2SCAN": {"vacuum_step_hafnia_less_silica_eV": -1.252, "slab_gap_eV": 2.74, "highest_filled_state_shares": {"O": 0.95, "Si": 0.0, "Hf": 0.05, "Mo": 0.0, "Sc": 0.0}, "lowest_empty_state_shares": {"O": 0.36, "Si": 0.0, "Hf": 0.04, "Mo": 0.58, "Sc": 0.01}, "threshold_shift_V": 0.518, "largest_force_left_eV_per_angstrom": 0.228, "dopants": {"Mo": {"effective_coordination_number": 3.94, "oxygen_bond_angstrom": 1.789, "share_of_its_oxygens_on_Si": 0.12, "share_of_its_oxygens_on_Hf": 0.52}, "Sc": {"effective_coordination_number": 5.82, "oxygen_bond_angstrom": 2.13, "share_of_its_oxygens_on_Si": 0.0, "share_of_its_oxygens_on_Hf": 1.0}}, "Si_O_Si_bridges": 46, "oxygens_on_one_Si": 4, "O_O_bonds": 0}, "structure_from_the_learned_potentials": {"cell_angstrom": [10.5, 10.5, 31.0], "elements": "O O Si O O O O O O O Si O O O Si Si O O Si Si O O Si Si O O Si O Si Si O Si Si Si Si Si O Si Si O Si O Si O O O O O Si O O O O O O Si O O O O O O O Si O O Si O O O O O O Hf Hf Hf O O O Hf O O O O O Hf O O O Hf Hf Hf O O O Hf O O O O O Hf O O O O O O O Hf O O O O Hf O Hf O O Hf Hf O O O Hf O O O O O Hf O Hf Hf Hf Hf O Hf O O O Hf O Hf O O O O O O Mo O O O Mo O O O Mo O O Mo O O Mo Sc O O O O Mo O Sc", "tags": "10100010110100101111011010000011100011111111101011110000100000100001011122112221211122111112122221211212212122121111121221112222222111121112222111111111111111111111111111111", "positions_angstrom": [[8.342, 8.812, 10.353], [10.096, 2.97, 6.413], [0.856, 9.957, 11.602], [10.276, 7.886, 8.536], [8.275, 9.634, 7.892], [0.673, 5.413, 7.654], [8.327, 4.955, 10.699], [6.567, 9.819, 5.748], [1.195, 6.358, 10.124], [0.8, 0.991, 12.012], [7.968, 6.648, 6.762], [6.476, 5.478, 13.317], [10.433, 0.871, 7.957], [6.603, 4.826, 8.754], [6.771, 7.018, 13.833], [10.237, 1.318, 6.402], [4.369, 3.798, 13.443], [9.375, 2.151, 13.264], [8.027, 1.81, 12.387], [2.438, 5.55, 10.777], [8.426, 7.992, 5.906], [3.288, 2.549, 11.48], [5.872, 4.036, 12.805], [3.906, 7.888, 8.312], [3.702, 6.502, 11.088], [9.047, 0.356, 5.778], [1.273, 0.52, 8.788], [5.052, 3.951, 6.932], [8.095, 9.594, 6.28], [8.754, 8.41, 8.844], [5.792, 4.243, 11.187], [4.894, 7.537, 10.846], [3.072, 2.804, 9.899], [2.573, 0.771, 6.248], [4.541, 2.48, 7.383], [5.128, 10.182, 6.413], [2.23, 9.294, 12.218], [0.327, 2.42, 12.585], [8.419, 9.174, 11.945], [7.642, 8.024, 12.826], [6.765, 5.213, 10.31], [5.014, 8.593, 12.067], [2.915, 3.522, 12.743], [2.78, 4.386, 9.7], [2.239, 4.911, 12.236], [2.347, 10.496, 7.684], [6.803, 2.7, 13.03], [4.578, 6.407, 8.163], [9.225, 3.612, 10.398], [0.06, 3.461, 11.33], [6.273, 6.746, 10.597], [8.302, 2.33, 10.846], [7.896, 7.128, 8.331], [5.435, 1.147, 7.095], [3.135, 2.264, 6.587], [9.962, 4.317, 7.375], [7.822, 0.176, 12.297], [4.354, 2.448, 8.989], [2.32, 7.533, 8.073], [6.473, 6.124, 6.404], [8.878, 5.3, 6.652], [1.109, 0.936, 5.568], [4.337, 8.528, 9.708], [0.96, 6.769, 8.548], [9.624, 3.639, 8.822], [4.681, 8.892, 7.298], [5.628, 5.337, 7.555], [1.827, 1.902, 9.414], [3.78, 10.468, 5.489], [10.046, 9.192, 12.175], [4.083, 10.396, 14.086], [0.99, 9.946, 9.973], [5.814, 5.666, 23.501], [7.069, 2.164, 25.082], [8.79, 0.408, 19.963], [6.14, 9.164, 21.465], [8.537, 5.668, 23.687], [5.815, 2.165, 23.5], [5.777, 0.415, 25.457], [3.52, 7.53, 19.925], [5.775, 7.421, 25.456], [9.772, 5.16, 13.684], [2.884, 7.076, 17.96], [10.08, 5.637, 19.933], [0.522, 3.917, 25.448], [9.653, 7.416, 23.975], [4.747, 0.314, 21.89], [5.332, 6.596, 19.562], [5.588, 2.214, 17.024], [6.406, 9.014, 18.191], [8.834, 7.318, 20.275], [7.071, 9.163, 25.082], [9.918, 0.406, 21.758], [3.289, 2.167, 23.696], [5.817, 9.161, 23.498], [9.652, 3.916, 23.974], [0.523, 0.416, 25.449], [1.98, 0.44, 21.531], [8.539, 9.165, 23.688], [10.067, 9.035, 19.903], [7.418, 7.339, 17.896], [4.401, 7.419, 23.986], [7.302, 7.384, 21.747], [8.218, 7.414, 25.505], [2.964, 3.916, 25.508], [2.012, 7.593, 21.294], [5.776, 3.919, 25.457], [10.223, 0.089, 17.996], [8.216, 3.916, 25.5], [1.814, 9.165, 25.082], [9.909, 3.81, 21.85], [0.522, 7.416, 25.449], [2.914, 5.575, 20.262], [2.404, 2.292, 19.732], [8.76, 3.911, 20.177], [4.915, 8.7, 16.989], [0.833, 2.182, 21.349], [0.565, 5.66, 23.492], [7.591, 5.656, 19.94], [1.815, 5.664, 25.081], [7.07, 5.666, 25.082], [4.646, 4.015, 21.693], [0.068, 7.585, 14.661], [2.418, 5.715, 15.88], [9.652, 0.417, 23.976], [3.287, 9.169, 23.696], [2.963, 0.417, 25.511], [3.287, 5.668, 23.695], [0.562, 2.164, 23.494], [8.218, 0.415, 25.504], [4.403, 0.417, 23.987], [1.986, 3.828, 21.578], [4.104, 7.19, 16.059], [0.856, 9.218, 21.434], [6.105, 5.793, 21.394], [4.403, 3.919, 23.985], [10.248, 5.42, 16.542], [6.207, 2.109, 21.4], [7.65, 3.982, 18.03], [0.564, 9.162, 23.494], [8.535, 2.165, 23.688], [1.816, 2.166, 25.08], [2.961, 7.416, 25.509], [6.392, 5.6, 18.084], [1.613, 2.872, 13.507], [4.92, 9.291, 19.743], [1.881, 9.648, 16.626], [5.313, 5.748, 16.48], [2.884, 7.922, 14.502], [4.692, 7.47, 21.816], [3.684, 8.967, 13.331], [7.563, 2.142, 19.71], [0.35, 7.595, 17.767], [7.588, 9.03, 19.939], [7.202, 2.15, 17.508], [2.218, 9.42, 19.423], [1.706, 4.526, 18.268], [7.298, 0.404, 21.496], [1.43, 5.892, 17.304], [7.192, 3.901, 21.56], [9.989, 7.451, 21.894], [0.936, 9.327, 17.984], [8.139, 2.06, 16.112], [7.407, 0.256, 18.064], [9.603, 6.236, 14.975], [3.54, 0.5, 20.245], [5.38, 7.662, 14.389], [4.782, 2.072, 20.043], [7.821, 6.788, 15.079], [10.016, 2.185, 19.823], [3.497, 3.755, 20.142], [4.605, 4.286, 18.878], [1.023, 5.66, 21.419]]}, "structure_after_r2SCAN": {"cell_angstrom": [10.5, 10.5, 31.0], "elements": "O O Si O O O O O O O Si O O O Si Si O O Si Si O O Si Si O O Si O Si Si O Si Si Si Si Si O Si Si O Si O Si O O O O O Si O O O O O O Si O O O O O O O Si O O Si O O O O O O Hf Hf Hf O O O Hf O O O O O Hf O O O Hf Hf Hf O O O Hf O O O O O Hf O O O O O O O Hf O O O O Hf O Hf O O Hf Hf O O O Hf O O O O O Hf O Hf Hf Hf Hf O Hf O O O Hf O Hf O O O O O O Mo O O O Mo O O O Mo O O Mo O O Mo Sc O O O O Mo O Sc", "tags": "10100010110100101111011010000011100011111111101011110000100000100001011122112221211122111112122221211212212122121111121221112222222111121112222111111111111111111111111111111", "positions_angstrom": [[8.351, 8.805, 10.35], [10.096, 2.97, 6.413], [0.858, 9.972, 11.584], [10.276, 7.886, 8.536], [8.275, 9.634, 7.892], [0.673, 5.413, 7.654], [8.336, 4.938, 10.7], [6.567, 9.819, 5.748], [1.192, 6.344, 10.124], [0.79, 1.005, 11.971], [7.968, 6.648, 6.762], [6.722, 5.323, 13.332], [10.433, 0.871, 7.957], [6.603, 4.826, 8.754], [7.177, 6.811, 13.882], [10.237, 1.318, 6.402], [4.445, 3.775, 13.435], [9.409, 2.159, 13.262], [8.082, 1.753, 12.376], [2.44, 5.534, 10.772], [8.426, 7.992, 5.906], [3.333, 2.53, 11.466], [5.958, 3.966, 12.806], [3.906, 7.888, 8.312], [3.688, 6.504, 11.064], [9.047, 0.356, 5.778], [1.273, 0.52, 8.788], [5.052, 3.951, 6.932], [8.095, 9.594, 6.28], [8.754, 8.41, 8.844], [5.825, 4.218, 11.199], [4.891, 7.525, 10.89], [3.075, 2.797, 9.895], [2.573, 0.771, 6.248], [4.541, 2.48, 7.383], [5.128, 10.182, 6.413], [2.188, 9.294, 12.263], [0.363, 2.438, 12.583], [8.483, 9.118, 11.946], [7.82, 7.902, 12.81], [6.772, 5.204, 10.316], [5.026, 8.499, 12.197], [2.985, 3.493, 12.741], [2.775, 4.374, 9.69], [2.316, 4.877, 12.229], [2.347, 10.496, 7.684], [6.826, 2.591, 13.004], [4.578, 6.407, 8.163], [9.242, 3.601, 10.399], [0.081, 3.48, 11.331], [6.272, 6.731, 10.635], [8.356, 2.292, 10.842], [7.896, 7.128, 8.331], [5.435, 1.147, 7.095], [3.135, 2.264, 6.587], [9.962, 4.317, 7.375], [7.887, 0.116, 12.312], [4.354, 2.448, 8.989], [2.32, 7.533, 8.073], [6.473, 6.124, 6.404], [8.878, 5.3, 6.652], [1.109, 0.936, 5.568], [4.363, 8.517, 9.728], [0.96, 6.769, 8.548], [9.624, 3.639, 8.822], [4.681, 8.892, 7.298], [5.628, 5.337, 7.555], [1.824, 1.898, 9.418], [3.78, 10.468, 5.489], [10.097, 9.158, 12.155], [4.181, 10.83, 13.683], [1.019, 9.93, 9.962], [6.505, 5.459, 23.924], [7.76, 1.957, 25.505], [9.439, 0.216, 20.363], [6.779, 8.943, 21.865], [9.228, 5.461, 24.11], [6.506, 1.958, 23.923], [6.468, 0.208, 25.88], [4.112, 7.279, 20.309], [6.466, 7.214, 25.879], [10.497, 5.24, 13.656], [3.425, 7.022, 18.344], [10.71, 5.443, 20.359], [1.213, 3.71, 25.872], [10.344, 7.209, 24.398], [5.421, 0.086, 22.303], [5.898, 6.304, 19.998], [6.243, 1.959, 17.373], [7.018, 8.876, 18.562], [9.473, 7.127, 20.708], [7.762, 8.956, 25.505], [10.59, 0.194, 22.173], [3.98, 1.96, 24.119], [6.508, 8.954, 23.922], [10.342, 3.709, 24.397], [1.214, 0.209, 25.872], [2.648, 0.248, 21.975], [9.23, 8.958, 24.111], [10.703, 8.825, 20.317], [7.936, 7.169, 18.232], [5.092, 7.212, 24.41], [7.962, 7.183, 22.172], [8.909, 7.207, 25.928], [3.654, 3.709, 25.932], [2.663, 7.366, 21.714], [6.466, 3.712, 25.88], [10.873, -0.022, 18.491], [8.907, 3.709, 25.924], [2.505, 8.958, 25.505], [10.584, 3.635, 22.265], [1.212, 7.209, 25.872], [3.438, 5.316, 20.548], [3.035, 2.115, 20.113], [9.403, 3.74, 20.602], [5.569, 8.722, 17.278], [1.494, 1.984, 21.78], [1.256, 5.453, 23.916], [8.21, 5.476, 20.319], [2.506, 5.457, 25.504], [7.761, 5.459, 25.505], [5.307, 3.854, 22.078], [0.516, 7.735, 14.654], [3.068, 5.981, 15.996], [10.343, 0.21, 24.399], [3.978, 8.962, 24.119], [3.653, 0.21, 25.934], [3.978, 5.461, 24.118], [1.252, 1.957, 23.917], [8.909, 0.208, 25.927], [5.094, 0.21, 24.41], [2.669, 3.604, 22.038], [4.781, 7.269, 16.24], [1.508, 9.014, 21.846], [6.764, 5.594, 21.809], [5.094, 3.712, 24.408], [10.902, 5.544, 16.52], [6.876, 1.906, 21.818], [8.202, 3.813, 18.394], [1.255, 8.954, 23.917], [9.226, 1.958, 24.111], [2.507, 1.959, 25.504], [3.652, 7.209, 25.932], [6.935, 5.436, 18.452], [1.677, 2.833, 13.488], [5.54, 9.048, 20.127], [2.535, 9.589, 17.099], [5.812, 5.768, 16.913], [3.484, 8.394, 14.75], [5.351, 7.257, 22.229], [3.72, 9.271, 13.278], [8.196, 1.975, 20.11], [0.892, 7.525, 18.075], [8.206, 8.81, 20.33], [7.843, 1.976, 17.908], [2.81, 9.233, 19.893], [2.206, 4.516, 18.262], [7.957, 0.201, 21.887], [2.049, 5.972, 17.438], [7.864, 3.706, 21.989], [10.65, 7.257, 22.314], [1.567, 9.201, 18.423], [8.82, 1.863, 16.541], [8.082, 0.084, 18.503], [10.206, 6.279, 14.955], [4.186, 0.28, 20.678], [5.925, 7.448, 14.636], [5.421, 1.859, 20.5], [8.362, 6.552, 14.985], [10.646, 2.001, 20.272], [4.145, 3.54, 20.549], [5.16, 4.015, 19.206], [1.658, 5.429, 21.833]]}, "run_times": ["melt and quench of 2 cells with the learned potential PET-MAD, 64 runs (173 atoms): 3,276 to 6,754 s each on 4 vCPUs (AMD EPYC).", "r²SCAN relaxation, 128 runs (173 atoms): 110 to 1,056 s each on 16 vCPUs (AMD EPYC, Intel Xeon).", "HSE06 single point, 4 runs (173 atoms): 512 to 878 s each on 16 vCPUs (AMD EPYC, Intel Xeon)."]}